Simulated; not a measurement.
{"formula": "Y2AlCrO6", "space_group": "P2_1/c", "property": "relaxed structure and formation energy", "method": {"name": "r²SCAN+U (U = 1 eV on Cr)", "program": "dft", "known_error": "On oxides and halides with a U in our tests, it missed measured formation enthalpies by 0.03 eV per atom and volumes by 1% on average. Its competing phases and elements may have used any of our builds. Put on one zero, their energies agreed within 0.13 meV per atom in nine of ten, but about one magnetic run in fifty ended in another state."}, "notes": ["A learned potential took the relaxation's first steps, and DFT finished it. No distortion of lower symmetry was looked for, except any that an order of spins or orbitals brings, so the crystal may be unstable against one.", "The hull is built from a list of measured and predicted phases of these elements, in the same method. Most of those were relaxed by a learned potential and then loosely by DFT, which in a few left the potential's cell as it was.", "The energies of the metals with a U, and of O₂, F₂ and Cl₂, each have a shift that is fitted to measured formation enthalpies.", "A label such as O1 counts that element's sites, in the structure's order.", "The formation energy is relative to hcp Y (ferromagnetic in r²SCAN, unlike the real metal; the moments lower that metal by about 40 meV per Y atom), fcc Al, Cr's fitted energy and O₂'s fitted energy.", "Our list of phases has no other structure of this formula, so none was compared.", "Its gap is called direct or indirect in the zone of the magnetic cell, which is twice as large as the crystal's primitive cell and folds its bands.", "In our tests on oxides, the gap in r²SCAN with a U missed measured ones by 0.5 eV on average, and was about as often too wide as too narrow.", "r²SCAN+U can choose the wrong magnetic order, or give one to a crystal that really has none."], "caution": "Some of these results are doubtful; see the notes after them.", "structure": {"cell": {"a": 5.217, "b": 5.436, "c": 9.102, "beta": 124.91}, "sites": [["Y", "4e", 0.265, 0.0611, 0.75], ["Al", "2a", 0, 0, 0], ["Cr", "2d", 0.5, 0, 0.5], ["O", "4e", 0.1481, 0.0293, 0.2442], ["O", "4e", 0.2447, 0.7068, 0.051], ["O", "4e", 0.3443, 0.1963, 0.049]], "relaxed_in": "r²SCAN+U (U = 1 eV on Cr)", "before_relaxation": {"source": "a calculated one from the Open Quantum Materials Database", "space_group": "P2_1/c", "cell": {"a": 5.226, "b": 5.452, "c": 9.12, "beta": 124.87}, "sites": [["Y", "4e", 0.2652, 0.0623, 0.7501], ["Al", "2a", 0, 0, 0], ["Cr", "2d", 0.5, 0, 0.5], ["O", "4e", 0.1457, 0.0293, 0.2433], ["O", "4e", 0.2433, 0.7066, 0.0517], ["O", "4e", 0.3454, 0.1944, 0.0496]]}}, "values": {"formation_energy_eV_per_atom": -3.474, "energy_above_hull_meV_per_atom": 3, "band_gap_eV": 3.65, "gap_is_direct": false, "least_direct_gap_eV": 3.69, "density_g_per_cm3": 5.53, "volume_Å3_per_atom": 10.59, "magnetic_order": "antiferromagnetic", "kind_of_order_is_decided_in_this_method": false, "net_moment_μB_per_formula_unit": 0.0, "dimensions_of_bonding": 3, "is_polar": false, "nearest_neighbours_Å": {"Al–O": 1.9, "Cr–O": 1.98, "Y–O": 2.24}, "neighbours": {"Y": "8 O at 2.24 to 2.62 Å [1 more O at 3.07 Å]", "Al": "6 O (2 at 1.90, 2 at 1.91 and 2 at 1.93 Å) [AlO₆ octahedron]", "Cr": "6 O (2 at 1.98, 2 at 1.99 and 2 at 2.00 Å) [CrO₆ octahedron]", "O1": "1 Al at 1.90 Å, 1 Cr at 1.98 Å (Al–O–Cr 149°) and 2 Y at 2.24 and 2.30 Å", "O2": "1 Al at 1.93 Å, 1 Cr at 1.99 Å (Al–O–Cr 148°) and 3 Y (1 at 2.28, 1 at 2.47 and 1 at 2.62 Å)", "O3": "1 Al at 1.91 Å, 1 Cr at 2.00 Å (Al–O–Cr 149°) and 3 Y (1 at 2.28, 1 at 2.47 and 1 at 2.61 Å)"}, "shortest_distances_of_other_pairs_Å": {"Y–Cr": 3.03, "Y–Al": 3.03, "Y–Y": 3.66, "Al–Cr": 3.73}, "lowest_mixture_of_other_formulas": [{"formula": "YAlO3", "space_group": "Pnma", "share_of_atoms": 0.5, "formation_energy_eV_per_atom": -3.727, "structure_is_from": "the Materials Project"}, {"formula": "YCrO3", "space_group": "Pnma", "share_of_atoms": 0.5, "formation_energy_eV_per_atom": -3.226, "structure_is_from": "the Materials Project"}], "energy_above_that_mixture_meV_per_atom": 3}, "notes_on_the_results": {"notes": ["The lowest orders that were compared lie within 1 meV per magnetic atom of each other, so in this method the crystal would order only below about 10 K, if at all, unless other pairs of spins couple more strongly.", "Through its 8 O, Y shares faces with 1 Al and 1 Cr, edges with 4 Y, 2 Al and 2 Cr, and corners with 6 Y, 1 Al and 1 Cr. Through its 6 O, Al shares faces with 2 Y, edges with 4 Y, and corners with 2 Y and 6 Cr. Through its 6 O, Cr shares faces with 2 Y, edges with 4 Y, and corners with 2 Y and 6 Al.", "The magnetic order is undecided, since the lowest states are too close to rank with confidence.", "The gap depends on the order: in r²SCAN+U and on the same k-points, another state, with a net moment of 3.0 μB per formula unit, has a gap that is 0.23 eV narrower.", "Occupations of the d shells' natural orbitals, out of 1 for each spin, with U = 1 eV on Cr: Cr, majority 0.99 × 2, 0.98, 0.30 × 2 and minority 0.24 × 2, 0.11, 0.10, 0.09."]}, "run_times": {"relaxation_and_ground_state": ["The learned potential PET-OMat, first guess at the structure, which DFT may not use (20 atoms): 13 s on 4 vCPUs (AMD EPYC).", "r²SCAN+U single point, 6 runs (20 atoms): from 9 s (48 k-points, light settings) to 21 s (48 k-points, spin-polarised) on 4 vCPUs (AMD EPYC), summing to 91 s.", "r²SCAN+U single point, 12 runs (spin-polarised): from 7 s (20 atoms, 48 k-points, light settings) to 60 s (40 atoms, 96 k-points) on 16 vCPUs (AMD EPYC), summing to 3.9 min.", "r²SCAN+U relaxation (20 atoms, 48 k-points, spin-polarised, 5 steps): 13 s on 16 vCPUs (AMD EPYC).", "r²SCAN+U single point with band energies, 3 runs (40 atoms, 96 k-points, spin-polarised): from 54 s (bands at 15 k-points) to 86 s (bands at 109 k-points) on 16 vCPUs (AMD EPYC), summing to 3.3 min.", "Together these used 2.1 vCPU-hours."]}}